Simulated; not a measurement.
{"formula": "SrZnO2", "space_group": "Pna2_1", "property": "elastic stiffness", "method": {"name": "r²SCAN, from the stresses under strains of about 1% with the atoms relaxed, at 0 K", "program": "dft", "known_error": "In our tests of r²SCAN on semiconductors and insulators without moments, the bulk modulus was typically 6% from the measured one (167 crystals), and the shear modulus 4%, mostly too high (57)."}, "notes": ["The constants are the independent ones, in Voigt's notation, with x along a and y in the plane of a and b.", "The first three moduli are a polycrystal's, as Hill's means of Reuss's and Voigt's bounds, and they give the sound speeds and the Debye temperature. The hydrostatic bulk modulus is a single crystal's, in the limit of zero pressure. The minimum conductivity is Cahill's estimate of what vibrations alone would carry in the same solid fully disordered, at high temperature, and isn't the crystal's.", "An elastically stable crystal can still have unstable vibrations.", "The remaining notes are on the crystal's structure and ground state.", "The gap of an oxide of Zn, Cd, In or tetravalent Sn in r²SCAN is often half the real one."], "values": {"bulk_modulus_GPa": 90.9, "shear_modulus_GPa": 18.3, "young_modulus_GPa": 51.5, "poisson_ratio": 0.41, "elastically_stable": true, "elastic_constants_GPa": {"C11": 117, "C12": 87.2, "C13": 71.0, "C22": 106, "C23": 84.4, "C33": 110, "C44": 31.5, "C55": 20.7, "C66": 16.7}, "density_g_per_cm3": 4.9, "hydrostatic_bulk_modulus_GPa": 90.7, "bulk_modulus_bounds_GPa": [90.7, 91.0], "shear_modulus_bounds_GPa": [16.8, 19.9], "universal_anisotropy_index": 0.93, "bulk_over_shear_modulus": 4.96, "young_moduli_along_x_y_z_GPa": [45.7, 26.6, 43.3], "linear_compressibilities_along_x_y_z_per_TPa": [3.74, 2.7, 4.59], "longitudinal_sound_speed_km_per_s": 4.85, "transverse_sound_speed_km_per_s": 1.93, "mean_sound_speed_km_per_s": 2.19, "debye_temperature_K": 261, "minimum_lattice_thermal_conductivity_W_per_m_K": 0.77}, "structure": {"cell": {"a": 6.274, "b": 7.218, "c": 5.542}, "sites": [["Sr", "4a", 0.1265, 0.1138, 0], ["Zn", "4a", 0.0728, 0.6309, 0.013], ["O", "4a", 0.0185, 0.5996, 0.3608], ["O", "4a", 0.1132, 0.1506, 0.4434]], "relaxed_in": "r²SCAN", "starting_structure": "a calculated one from the Alexandria database"}, "ground_state": {"method": "r²SCAN", "program": "dft", "energy_above_hull_meV_per_atom": 87, "magnetic_order": "none"}, "notes_on_the_results": {"notes": ["The remaining notes are on the crystal's structure and ground state.", "The crystal lies 87 meV per atom above another structure of this formula, a measured one (COD 1540012) in space group Pnma."]}, "run_times": {"this_property": ["r²SCAN relaxation in a fixed cell for the elastic constants, 7 runs (16 atoms, 72 k-points): from 9 s (1 step) to 23 s (4 steps) on 16 vCPUs (AMD EPYC), summing to 2.1 min."]}}